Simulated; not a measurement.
{"formula": "Sr2LaAg3", "space_group": "Cmmm", "property": "plasma frequency and Fermi velocity", "method": {"name": "r²SCAN", "program": "The DFT code and BoltzTraP2 26.3.1", "known_error": "In our tests on 28 metals, its plasma frequencies missed the measured ones by 13% in the median and were mostly too high, most of all in the magnets Fe and FeSn, at 1.7 and 2.6 times the measured."}, "notes": ["BoltzTraP2 interpolated the bands from 1785 irreducible k-points. The sums over the Fermi surface are at 300 K, without spin–orbit coupling. The plasma frequency is Drude's, unscreened. All electrons are taken to have one mean free path λ, which isn't calculated. Correlations that make electrons heavier are left out."], "values": {"plasma_frequency_eV": 3.48, "rms_fermi_velocity_1e5_m_per_s": 4.14, "resistivity_times_mean_free_path_1e-16_ohm_m2": 18.3, "lowest_plasma_frequency_eV": 3.06, "highest_plasma_frequency_eV": 3.75, "resistivity_times_mean_free_path_along_best_axis_1e-16_ohm_m2": 16.1, "resistivity_times_mean_free_path_along_worst_axis_1e-16_ohm_m2": 23.0}, "structure": {"cell": {"a": 5.466, "b": 16.469, "c": 7.748}, "sites": [["Sr", "2a", 0, 0, 0], ["Sr", "2d", 0, 0, 0.5], ["Sr", "4i", 0, 0.3327, 0], ["La", "4j", 0, 0.3348, 0.5], ["Ag", "4l", 0, 0.5, 0.2593], ["Ag", "8n", 0, 0.1725, 0.2745]], "relaxed_in": "r²SCAN", "starting_structure": "a calculated one from the Alexandria database"}, "ground_state": {"method": "r²SCAN", "program": "dft", "energy_above_hull_meV_per_atom": 36, "magnetic_order": "none"}, "notes_on_the_results": {"notes": ["The plasma frequency is 3.75 eV along a, 3.57 along c and 3.06 along b, with a root mean square of 3.48. On their own k-mesh, these sums have 0.78 states per eV and atom at the Fermi level.", "The resistivity times λ is 16.1 × 10⁻¹⁶ Ω m² along a, 17.3 along c and 23.0 along b, with a harmonic mean of 18.3."]}, "run_times": {"this_property": ["r²SCAN single point with band energies, 10 runs (12 atoms, 144 k-points): from 11 s (bands at 45 k-points) to 67 s (bands at 893 k-points) on 16 vCPUs (AMD EPYC), summing to 5.8 min.", "BoltzTraP2, band interpolation and Boltzmann transport, 5 runs (12 atoms, 7 bands): from 2 s (45 irreducible k-points) to 16 s (1,785 irreducible k-points) on 4 vCPUs (Intel Xeon), summing to 30 s.", "Together these used 95 vCPU-minutes."]}}